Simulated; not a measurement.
{"formula": "ZnGeP2", "space_group": "I-42d", "property": "how the gap and the moments change with volume and pressure", "method": {"name": "a calculation under pressure, starting from the crystal as relaxed in vdW-DF2", "program": "VASP 6.6.1", "run_in": "vdW-DF2", "as_run": ["VASP calculated the response to pressure, in vdW-DF2."], "in_general": "The crystal is held at 2% less and more volume, or 1% if its gap is narrow, with its shape and atoms relaxed, in the ground state's own method and magnetic order. The gap is that method's own, and not a hybrid's. No slope counts where the two sides differ widely, as when another band edge or spin state takes over. Our DFT code or VASP gives each cell's forces, stress, moments and levels. Our DFT code relaxes the atoms, and our own scripts do so for VASP, whose stress they correct for its cutoff. They also choose the cells and take differences."}, "values": {"gap's_slope_with_the_logarithm_of_the_volume_in_eV": -6.53, "gap's_slope_with_pressure_in_meV_per_GPa": 111.1, "least_direct_gap's_slope_with_the_logarithm_of_the_volume_in_eV": -6.53, "growth_of_the_moments_for_1%_more_volume_in_%": null, "bulk_modulus_under_hydrostatic_pressure_in_GPa": 59}, "structure": {"cell": {"a": 5.643, "c": 11.132}, "sites": [["Zn", "4a", 0, 0, 0], ["Ge", "4b", 0, 0, 0.5], ["P", "8d", 0.2536, 0.25, 0.125]], "relaxed_in": "vdW-DF2", "starting_structure": "a measured one from the Crystallography Open Database"}, "notes_on_the_results": {"notes": ["VASP calculated the response to pressure, in vdW-DF2.", "Under pressure: with 2% less and more volume (steps of 0.02 in ln V), and the shape and atoms relaxed, the pressure changes by +1.22 and −1.13 GPa, which is a bulk modulus of 58.8 GPa. Each 1% of volume changes a by 0.34% and c by 0.33%.", "The vdW-DF2 gap changes by +132 meV when squeezed and by −129 meV when stretched, so dE/d ln V is −6.53 eV and dE/dP is 111.1 meV per GPa.", "The gap stays direct, so the least direct gap has the same slope."]}, "run_times": {"this_calculation": ["The learned potential PET-OMat, finite-difference Hessian to precondition DFT's relaxation, 5 runs (8 atoms): 9 to 10 s each on 4 vCPUs (AMD EPYC), summing to 47 s.", "VASP, vdW-DF2 relaxation in a fixed cell, 5 runs (8 atoms, 245 k-points): from 46 s (1 step) to 83 s (2 steps) on 16 vCPUs (AMD EPYC), summing to 5.6 min.", "VASP, vdW-DF2 single point with band energies, 3 runs (8 atoms, 147 k-points, bands at 37 k-points): 57 to 62 s each on 16 vCPUs, summing to 3.0 min.", "Together these used 2.3 vCPU-hours."]}}